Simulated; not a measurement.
{"material": "amorphous As₂₅Se₇₀S₅", "nominal_atomic_percent": {"As": 25.0, "S": 5.0, "Se": 70.0}, "how_its_cells_were_made": "A learned potential (a NEP) cooled 6 melts of about 100 atoms (starting temperature 1200 K) at 0.7 K/ps, under 0.3 GPa, and another, PET-MAD, annealed them. VASP, in r²SCAN+rVV10 without spin, then relaxed each glass's atoms and volume at 0 K. The melts were cooled under a load, which was chosen to bring six trial glasses near their measured densities. So fast a quench leaves more disorder than a real glass has, and the composition may really crystallise or unmix.", "cell": "Number 2 of 6. One cell's values scatter about the glass's.", "atoms_in_the_cell": {"As": 26, "S": 5, "Se": 72}, "structure": {"method": "A learned potential's quench, last relaxed in r²SCAN+rVV10 by our DFT code.", "cubic_cell_side_angstrom": 14.429, "positions_angstrom": {"As": [[8.01, 2.26, 11.72], [14.35, 3.96, 4.29], [1.72, 3.24, 9.05], [7.98, 12.66, 13.89], [7.61, 9.0, 13.4], [6.55, 9.9, 3.37], [0.2, 11.9, 6.92], [14.42, 12.51, 0.26], [0.17, 0.75, 5.39], [8.34, 11.09, 8.95], [5.16, 12.27, 9.43], [3.25, 2.44, 5.82], [12.46, 0.32, 12.29], [8.68, 4.22, 8.65], [2.98, 9.5, 10.05], [8.48, 0.16, 7.71], [8.68, 7.29, 10.47], [8.7, 3.1, 5.46], [12.73, 4.14, 10.46], [6.05, 1.3, 0.31], [1.48, 5.61, 2.08], [14.42, 7.85, 0.09], [14.03, 11.67, 3.52], [1.92, 1.58, 11.75], [11.71, 3.94, 1.96], [4.38, 5.32, 4.15]], "S": [[13.38, 2.58, 5.82], [2.16, 2.58, 3.92], [10.33, 2.15, 2.67], [1.57, 10.66, 4.02], [10.47, 10.09, 11.88]], "Se": [[1.3, 12.47, 9.02], [13.88, 11.78, 10.33], [6.13, 14.34, 6.84], [0.37, 13.65, 2.32], [2.29, 11.79, 14.15], [11.08, 8.09, 1.79], [1.06, 5.7, 14.14], [13.32, 2.36, 13.24], [3.07, 13.9, 11.77], [10.39, 0.18, 13.54], [9.67, 0.9, 5.76], [0.01, 10.15, 11.9], [7.4, 14.03, 1.34], [9.69, 11.49, 0.87], [8.77, 10.36, 4.23], [3.89, 8.49, 13.65], [11.81, 5.91, 9.01], [4.19, 0.02, 9.72], [4.67, 9.06, 8.39], [0.42, 7.77, 2.45], [9.5, 2.34, 13.64], [5.54, 8.7, 5.19], [0.97, 1.42, 13.95], [10.11, 4.62, 6.74], [9.57, 8.26, 4.95], [2.19, 7.81, 5.92], [3.91, 3.78, 9.96], [9.04, 5.09, 2.85], [4.34, 11.03, 11.33], [0.12, 7.06, 6.7], [6.39, 6.59, 4.6], [3.65, 12.71, 1.38], [2.05, 12.36, 5.4], [6.95, 8.87, 11.08], [13.13, 13.78, 6.72], [6.35, 10.9, 14.21], [5.77, 12.09, 3.97], [3.66, 7.06, 7.65], [0.58, 4.91, 10.39], [11.78, 0.45, 2.57], [3.5, 3.33, 12.25], [13.89, 2.85, 2.21], [2.26, 4.37, 7.0], [12.19, 10.01, 6.73], [5.93, 7.46, 14.21], [11.24, 1.11, 10.36], [5.7, 12.1, 6.38], [3.15, 7.61, 11.62], [13.43, 10.61, 1.44], [11.36, 11.21, 13.52], [12.05, 7.12, 14.26], [6.93, 4.34, 12.41], [9.41, 12.46, 7.23], [10.56, 13.0, 2.94], [12.89, 2.15, 9.09], [6.29, 0.71, 12.42], [5.79, 3.4, 3.53], [11.98, 5.16, 3.96], [14.31, 7.82, 11.21], [3.83, 6.22, 2.02], [11.98, 7.24, 10.96], [13.72, 8.8, 8.03], [10.17, 8.81, 7.15], [7.33, 6.22, 8.84], [3.82, 0.59, 1.0], [2.01, 0.72, 7.02], [7.14, 4.11, 1.77], [8.87, 5.67, 12.3], [10.48, 11.33, 10.02], [7.01, 3.15, 7.23], [7.34, 12.79, 10.33], [8.93, 7.32, 1.79]]}}, "density": {"method": "The volume that VASP's r²SCAN+rVV10 gave after the learned potential's quench.", "known_error": "It was about 4% under the measured density in 32 chalcogenide glasses and films.", "g_per_cm3": 4.31}, "thermal_conductivity": {"method": "Calculated by the harmonic theory of Allen and Feldman, in r²SCAN+rVV10 without spin, by our plane-wave PAW DFT code. That relaxed the cell's atoms again at its volume, to 0.003 eV/Å, and found its force constants by perturbation theory, at 300 eV and Γ. They were interpolated to 4×4×4 wavevectors, with the long-ranged forces of the Born charges. A mode's diffusivity sums its couplings to the others by the heat flux, and we gave that sum's delta function a Gaussian's standard deviation of 0.36 meV, which is four spacings of the lower half of the modes. The modes have Bose–Einstein statistics, and the structure is frozen at every temperature. Anharmonicity, the long free paths of sound waves, any electrons' heat and a film's interfaces are left out.", "known_error": "It usually reads low, and it failed its check on changes. For about 35 chalcogenide glasses and films at room temperature, it gave a median of about 0.75 of the measured value, and 0.6 to 1.15 for eight in ten. Most bulk selenides read about 0.7, as did Ge₂Sb₂Te₅, the best-measured film, while one laboratory's films and two Te-rich glasses mostly read high. It followed the changes among bulk Ge–Ga–Se glasses, but among like tellurides it did worse than assuming none. Other temperatures are unchecked, and many such glasses soften or crystallise below 600 K.", "at_300_k_w_per_m_k": 0.15, "along_x_y_and_z_at_300_k_w_per_m_k": [0.158, 0.154, 0.136], "by_temperature_w_per_m_k": {"100 K": 0.135, "150 K": 0.143, "200 K": 0.147, "250 K": 0.149, "300 K": 0.15, "400 K": 0.151, "500 K": 0.151, "600 K": 0.152}}, "dielectric_response": {"method": "Perturbation theory in r²SCAN+rVV10 by our DFT code, on one shifted k-point, with the ions' part from the harmonic modes at Γ. One soft mode can dominate that part in a cell.", "known_error": "These weren't checked against measurements, and defect levels in a quenched cell's gap can inflate them. In 99 chalcogenide cells the electronic constant was a median 6% above that of a method in VASP, and the static one 9%. In this cell, the program warned that the k-points may be too few for this response.", "electronic_dielectric_constant": 8.82, "static_dielectric_constant": 12.4, "mean_born_charges_e": {"As": 1.76, "S": -1.35, "Se": -0.54}}, "run_times": ["r²SCAN+rVV10 relaxation, perturbation theory with a field and Allen–Feldman sums in our DFT code (103 atoms): 1,254 s on 16 vCPUs (AMD EPYC)."]}